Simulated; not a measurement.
{"formula": "Na3IrF6", "space_group": "P2_1/c", "property": "Mössbauer parameters", "of": {"nucleus": "193Ir"}, "method": {"name": "r²SCAN", "program": "dft", "known_error": "These runs use's own PAW data, which differ from the ground state's."}, "notes": ["Spin–orbit coupling is left out, which can move the gradients at and beside Ir. In our tests it moved some heavy elements' by next to nothing, and Bi's in Bi₂Se₃ by over half.", "The remaining notes are on the crystal's structure and ground state.", "In our tests on compounds of Rh, Ir, Pd, Pt or Au with oxygen or a halogen, the gap in r²SCAN was typically 30 to 50% narrower than HSE06's, which may itself be too wide.", "With spin–orbit coupling a gap in r²SCAN is usually too narrow, so it needn't be nearer the real one than the gap without."], "structure": {"cell": {"a": 5.51, "b": 5.787, "c": 9.607, "beta": 124.2}, "sites": [["Na", "2a", 0, 0, 0], ["Na", "4e", 0.2221, 0.0655, 0.7434], ["Ir", "2d", 0.5, 0, 0.5], ["F", "4e", 0.1428, 0.1814, 0.4413], ["F", "4e", 0.249, 0.7126, 0.4235], ["F", "4e", 0.3971, 0.0652, 0.2663]], "relaxed_in": "r²SCAN", "starting_structure": "a guess, made by putting other elements into another crystal's structure, and relaxing or resizing it with learned potentials"}, "values": {"sites": {"Ir": {"isomer_shift_mm_per_s": -3.08, "quadrupole_splitting_mm_per_s": -0.31, "Vzz_1e21_V_per_m2": -1.87, "asymmetry": 0.72, "Vzz_axis": "at 44° to its shortest bond (to F)"}}}, "ground_state": {"method": "r²SCAN", "program": "dft", "energy_above_hull_meV_per_atom": 4, "magnetic_order": "none"}, "notes_on_the_results": {"notes": ["The parameters are for atoms at rest. Velocities are for the γ ray of 73 keV. The splitting has the sign of eQVzz, for the ground level's tabulated quadrupole moment Q of +751 mb (Stone, IAEA, INDC(NDS)-0833, 2021).", "By Löwdin's projections in the DFT code, Ir's d orbitals hold 7.17 electrons, and dxy + dx²−y² − (dxz + dyz)/2 − dz² is −0.06, with z along the axis of Vzz. These counts move charge from anions to cations, so they compare only between sites with like neighbours, and to about 0.03 electron. A positive imbalance makes Vzz more positive, but uneven p orbitals, which aren't counted, often outweigh it.", "The isomer shift is against Ir metal, from the density at the nucleus by a straight line that is fitted to the measured shifts of 7 sites. So few sites make the known error itself unsure, and five of them are complex ions, which we calculated in salts of our own choice."]}, "run_times": {"this_property": ["r²SCAN single point with electric field gradients (20 atoms, 150 k-points): 21 s on 4 vCPUs (Intel Xeon).", "r²SCAN single point (20 atoms, 150 k-points): 18 s on 16 vCPUs (Intel Xeon).", "Together these used 6.2 vCPU-minutes."]}}